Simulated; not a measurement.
{"film": "amorphous In–Ga–Zn oxide (In:Ga:Zn = 3:1:1)", "defect": "an added water molecule", "series": "Water molecules in amorphous In–Ga–Zn oxide (In:Ga:Zn = 3:1:1), from site to site", "method": "Plane-wave PAW DFT in our DFT code, at the one k-point (¼, ¼, ¼) and at the film's own fixed lattice. r²SCAN found the structures, with the middle of a smooth cutoff at 330 eV in the searches and then at 540 eV. HSE06, DD-PBE0 and HISS are single points at those structures, at 510 eV. DD-PBE0 has 1/ε∞ = 0.26 of exact exchange, by the film's calculated ε∞, and HISS is a double range-separated hybrid. An even number of electrons was relaxed without spin, and then tested for a lower magnetic state in r²SCAN, but not in the hybrids. \"HSE06, relaxed\" is no single point, but has each structure converged again in HSE06. At each charge DFT relaxed starting structures about the site. Where a first round of those gave a form of the wanted sort, with an even number of electrons, a learned potential proposed more. The lowest form of that sort was taken, which needn't be the lowest in the cell. Where hops were searched, it then settled, step by step, into any lower minimum that it reaches with its charge kept, either over less than 0.2 eV or, if that minimum is no hop away, by a way no higher than its lowest hop. The film wasn't annealed about it. Only the neutral molecule was searched, whole or split into two hydroxyls. For those, each H in turn was also tried on every O within 6 Å of the chosen one, so they needn't be neighbours. The first starts lay within about 3.5 Å of the chosen O, and were followed wherever they relaxed to. No dispersion correction was added, which would lower a molecule's energy in the film. Its turning and rattling are treated as harmonic vibrations, which is crude in a wide void. A formation energy counts from the free molecule at rest. The edges are from a 2×2×2 mesh through Γ. Electrons that spread over more than a quarter of the atoms are the band's, and give no value. Atoms' charges and spins, lengths and harmonic wavenumbers are r²SCAN's, the last with all but the defect's own atoms held. A free energy adds the ideal gases, those atoms' modes and an O₂'s spin states, less the chosen O's three modes for each O of the film that those atoms include or replace, and no other change in the film's vibrations or edges. To see whether the glass itself had relaxed, each of r²SCAN's forms was undone and relaxed, which can miss a gain. A form one hop away wasn't, and may include one. It's the end of a hop that was recorded, and others may end lower. In, Ga and Zn count as bonded to O, F or N within 2.65, 2.35 and 2.5 Å, and to Cl within 0.35 more. Two anions are bonded within 2.1 Å, or 2.3 with Cl. A metal's count of O leaves out an added O₂. Its bond to O is broken or made if it passes that length by 0.15 Å on both sides. Coordinates are in Å from the middle of the defect's anions, or from the O that has most of a lone hole, as are a form's distances to the chosen site and to other forms. The film's change leaves out any atom that is added or taken out, with its bonds.", "film's_making": "The film is modelled by 8 cubic, periodic and stoichiometric cells of 168 atoms, with no surface and no hydrogen of their own. A learned potential cooled each from a melt, at 10 K/ps from 1,900 to 700 K, at no pressure. r²SCAN relaxed the cells to zero pressure, though a cube keeps a shear stress of about 1 GPa, and aged them: it put a vacancy (neutral, and +2) or a proton at each O, or a hydride beside each metal atom, relaxed, undid that and relaxed again, and kept any form that was over 0.04 eV lower with no O–O or metal–metal bond. A wider search can still find lower ones. A sputtered or ALD film isn't made so, and its structure may differ.", "known_errors": "At 30 sites of ten such defects in three compositions, r²SCAN's search was repeated with up to twice the starts and other random shakes. Of their 55 forms, 51 kept their energy within 0.05 eV. The other four differed by 0.3 to 0.5 eV (20 to 35% of r²SCAN's mean gap), two each way, so a search can miss a lower form. In cells four times as large, relaxed again in r²SCAN at the lower cutoff and with no new search, 55 formation energies moved by 0.13 eV, and 39 levels by 0.12 (root mean squares; both about 9% of that gap). Those of charged added O, of two holes and of two trapped electrons moved by up to 0.5. At the same structures, 16 r²SCAN levels differed in VASP by 0.04 eV, and 47 formation energies by 0.08 (root mean squares; 3 and 6% of that gap).", "lab_check": "No energy or level of this defect in an amorphous film was compared with a measurement, so those and their trends with composition are unchecked. In crystals, the enthalpies of making Zn(OH)₂, GaOOH and In(OH)₃ from their metals' oxides and water vapour were compared with measured ones, at 298 K and with r²SCAN's harmonic modes. HSE06's were 20% off (0.14 eV for each H₂O; a root mean square), within our bar of 0.2 eV, DD-PBE0's 19%, HISS's 18% and r²SCAN's 6%. HSE06's changes between metals were off by 97% of the measured changes (0.2 eV), which misses our bar of 50%, mostly as it binds GaOOH's water too weakly. The other hybrids' were about as far off, and r²SCAN's by 25%.", "cell": {"atoms": "In42 Ga14 Zn14 O98", "side_Å": 13.01, "film's_density_g/cm³": 6.27}, "site": "cell 1, site 111, an O that was chosen beside its cell's widest void", "cell's_gap_eV": {"r²SCAN": 1.2, "HSE06": 2.21, "DD-PBE0": 3.0, "HISS": 3.12, "HSE06, relaxed": 2.32}, "charges": [{"charge": "0", "starting_structures": "173", "it_is": "two hydroxyls", "its_anions": [{"atom": "O", "its_metals_(and_how_many_O_each_has)": "In at 2.15 Å (5 O), In at 2.18 Å (6 O), Zn at 2.24 Å (4 O)", "Bader_charge_e": -1.31}, {"atom": "O", "its_metals_(and_how_many_O_each_has)": "In at 2.12 Å (6 O), In at 2.29 Å (6 O)", "Bader_charge_e": -1.24}], "hydrogen": [{"nearest_O_Å": 0.975, "next_O_Å": 2.2, "between_those_O_Å": 3.09, "nearest_O's_metals": "In at 2.12 Å (6 O), In at 2.29 Å (6 O)", "other_H_Å": 6.518, "Bader_charge_e": 0.59}, {"nearest_O_Å": 1.001, "next_O_Å": 1.64, "between_those_O_Å": 2.61, "nearest_O's_metals": "In at 2.15 Å (5 O), In at 2.18 Å (6 O), Zn at 2.24 Å (4 O)", "other_H_Å": 6.518, "Bader_charge_e": 0.63}], "from_the_chosen_site_Å": 2.75, "film's_change": {"furthest_move": "O by 0.81 Å", "move_over_0.5_Å": "3 O and 1 Zn", "bonds_broken": "1 Zn–O", "bonds_made": "1 Zn–O"}, "its_own_atoms'_wavenumbers_cm⁻¹": [3575, 2983, 1161, 1066, 1004, 663, 478, 422, 398, 287, 247, 237], "formation_energy_eV": {"r²SCAN": -1.37, "HSE06": -1.14, "DD-PBE0": -1.17, "HISS": -1.37, "HSE06, relaxed": -1.13}, "to_add_for_a_free_energy_eV": {"against": "0.01 bar of H₂O", "100 °C": 0.85}, "lowest_form_of_the_other_sort": {"it_is": "a whole molecule", "its_anions": [{"atom": "O", "its_metals_(and_how_many_O_each_has)": "Zn at 2.09 Å (4 O)", "Bader_charge_e": -1.3}], "hydrogen": [{"nearest_O_Å": 1.014, "next_O_Å": 1.57, "between_those_O_Å": 2.57, "nearest_O's_metals": "Zn at 2.09 Å (4 O)", "other_H_Å": 1.605, "Bader_charge_e": 0.63}, {"nearest_O_Å": 1.005, "next_O_Å": 1.59, "between_those_O_Å": 2.59, "nearest_O's_metals": "Zn at 2.09 Å (4 O)", "other_H_Å": 1.605, "Bader_charge_e": 0.62}], "from_the_chosen_site_Å": 2.55, "film's_change": {"furthest_move": "Zn by 0.44 Å"}, "its_own_atoms'_wavenumbers_cm⁻¹": [2917, 2726, 1686, 1048, 1013, 846, 339, 255, 208], "formation_energy_eV": {"r²SCAN": -0.93, "HSE06": -0.65, "DD-PBE0": -0.67, "HISS": -0.75, "HSE06, relaxed": -0.65}, "to_add_for_a_free_energy_eV": {"against": "0.01 bar of H₂O", "100 °C": 0.84}}}], "two_hydroxyls_over_the_whole_molecule_eV": {"r²SCAN": -0.44, "HSE06": -0.49, "DD-PBE0": -0.51, "HISS": -0.62, "HSE06, relaxed": -0.49}, "note_on_the_runs": "A run of rough relaxations has up to four, with the time of all and the steps of the longest.", "run_times": ["rough r²SCAN relaxations of a search, in our DFT code, 47 runs (168 to 171 atoms): 103 to 2,388 s each on 4 vCPUs (AMD EPYC, Intel Xeon).", "relaxations with a learned potential, and not DFT (171 atoms): 7 s on one shared H100.", "r²SCAN relaxation and single point, in our DFT code, 2 runs (171 atoms): 209 to 235 s each on 8 vCPUs (AMD EPYC).", "single points in HSE06, DD-PBE0, HISS, with the search for lower states, in our DFT code, 2 runs (171 atoms): 43 to 60 s each on one H100.", "HSE06 relaxation and single point, in our DFT code, 2 runs (171 atoms): 26 to 33 s each on one H100.", "r²SCAN force constants by finite differences, in our DFT code, 3 runs (168 to 171 atoms): 664 to 1,351 s each on 8 vCPUs (AMD EPYC, Intel Xeon).", "the molecule H₂O in each method, with its modes, in our DFT code (3 atoms): 463 s on 8 vCPUs (Intel Xeon).", "rough r²SCAN relaxations of a search, in our DFT code (168 atoms): 60 s on 8 vCPUs (AMD EPYC).", "r²SCAN relaxation and single point, in our DFT code (168 atoms): 18 s on one H200.", "single points in HSE06, DD-PBE0, HISS, with the search for lower states, in our DFT code (168 atoms): 39 s on one H200.", "HSE06 relaxation and single point, in our DFT code (168 atoms): 21 s on one H200.", "single points in r²SCAN, HSE06, DD-PBE0, HISS, with the search for lower states, in our DFT code (168 atoms): 128 s on one H200.", "single points in HSE06, with the search for lower states, in our DFT code (168 atoms): 41 s on one H200."]}